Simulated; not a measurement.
{"formula": "Na2Zn3F8", "space_group": "C2/m", "property": "orbital make-up of the electronic states", "method": {"name": "r²SCAN, with Löwdin's projections of the states", "program": "our DFT code", "known_error": "In our tests on 61 crystals, our DFT code and VASP agreed within 0.05 eV on a centre and 1 point on a share nine times in ten, but another choice of orbitals often changes a share by 10 to 60% of itself, and typically moves a centre by 0.1 eV, or by 0.3 for an early metal's d and 0.7 for a metal's p."}, "notes": ["Our DFT code projects the states on free atoms' orbitals, made orthogonal by Löwdin's method, and our own script averages over energy, so counts and shares are approximate.", "A shell's centre is the mean energy of the middle 80% of its filled states, over all its element's atoms, and its marks are the means around their 10% and 90% points. Its count includes its share of the bonds, so a formally empty shell has one too.", "What a shell has below the lowest energy that is counted, as in the 2s bands of N, O and F, is left out, so its count can be short.", "In our tests against measurement (in arXiv:1505.05245 and arXiv:2007.11150), r²SCAN put the d states of Zn and Cd 1.6 to 3.2 eV too high.", "Energies are from the valence-band top, and states are counted down to −12 eV, or −17 for Zn 3d. A shell may have gaps between its marks, so its centre is a mean and needn't be a level. Weight in a distant band can pull a mark far out, and the centre too.", "The shares of the highest filled and the lowest empty state are means over any states that are degenerate with them. Those within 0.3 eV can differ, since a flatter band nearby can outweigh that state.", "The remaining notes are on the crystal's structure and ground state.", "The gap of a halide in r²SCAN is typically 25 to 35% too narrow, by our tests."], "caution": "Some of these results are doubtful; see the notes after them.", "structure": {"cell": {"a": 11.067, "b": 6.196, "c": 5.209, "beta": 110.38}, "sites": [["Na", "4i", 0.277, 0, 0.8441], ["Zn", "2a", 0, 0, 0], ["Zn", "4h", 0, 0.2622, 0.5], ["F", "4i", 0.1023, 0, 0.4154], ["F", "4i", 0.3926, 0, 0.5638], ["F", "8j", 0.1085, 0.2221, 0.8969]], "relaxed_in": "r²SCAN", "starting_structure": "a calculated one from the Alexandria database"}, "values": {"filled_shells": {"Zn 3d": {"electrons_per_atom": 10.0, "centre_eV": -2.85, "lower_mark_eV": -4.4, "upper_mark_eV": -0.6}, "F 2p": {"electrons_per_atom": 5.8, "centre_eV": -2.44, "lower_mark_eV": -4.4, "upper_mark_eV": -0.5}}, "shares_within_0.3_eV_of_the_valence_band_top_percent": {"F 2p": 61, "Zn 3d": 38, "the rest": 1}, "shares_within_0.3_eV_of_the_conduction_band_bottom_percent": {"F 2p": 6, "the rest": 94}, "shares_of_the_highest_filled_state_percent": {"F 2p": 62, "Zn 3d": 38}, "shares_of_the_lowest_empty_state_percent": {"F 2p": 4, "the rest": 96}}, "ground_state": {"method": "r²SCAN", "program": "our DFT code", "energy_above_hull_meV_per_atom": 20, "magnetic_order": "none"}, "notes_on_the_results": {"notes": ["The rest of the states lies in shells that aren't named, such as most elements' outer s, or in no orbital, as between the atoms. At the conduction-band bottom it is so large that the named shells are a poor description. Most metals' empty p shells aren't projected on, so their neighbours' counts and shares take in part of that weight."]}, "run_times": {"this_property": ["Our DFT code, r²SCAN single point with density of states (13 atoms, 5×5×5 k-mesh, 1,452-point k-mesh for the density of states): 13 s on 16 vCPUs (AMD EPYC)."]}}